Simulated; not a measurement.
{"formula": "ScMgPt2Ga4", "space_group": "Amm2", "property": "Bader charges", "method": {"name": "r²SCAN, with Bader's analysis of the density", "program": "our DFT code", "known_error": "In our tests on over 100 crystals, our DFT code's and VASP's mean charges of an element differed by 0.01 e in the median, and by about 0.3 e at most, in perchlorates, where our DFT code's match a calculation with all the electrons."}, "notes": ["Sites are numbered by element in the order of the structure's list, and are given only where an element's atoms differ by 0.05 e or more.", "A Bader charge is not an oxidation state: in a salt it's usually smaller, and in an alloy it also counts how the atoms share the space.", "Our own script averages the atoms' charges, and gives any maximum of the density on a bond between two like atoms of a non-metal or metalloid to those atoms.", "Electrons between the atoms, as in an electride, count as an atom's unless the density has a maximum there.", "The values leave out spin–orbit coupling."], "structure": {"cell": {"a": 6.84, "b": 4.135, "c": 9.582}, "sites": [["Sc", "2a", 0, 0, 0], ["Mg", "2b", 0.5, 0, 0.1566], ["Pt", "2a", 0, 0, 0.2863], ["Pt", "2b", 0.5, 0, 0.8711], ["Ga", "4c", 0.2012, 0, 0.71], ["Ga", "4c", 0.2997, 0, 0.445]], "relaxed_in": "r²SCAN", "starting_structure": "a calculated one from the Open Quantum Materials Database"}, "values": {"mean_charges_e": {"Sc": 1.62, "Mg": 1.62, "Pt": -1.83, "Ga": 0.1}, "charges_of_unlike_sites_e": {"Pt1": -1.75, "Pt2": -1.91}, "mean_basin_volumes_Å3": {"Sc": 11.4, "Mg": 6.3, "Pt": 25.7, "Ga": 16.6}}, "ground_state": {"method": "r²SCAN", "program": "our DFT code", "energy_above_hull_meV_per_atom": 12, "magnetic_order": "none"}, "run_times": {"this_property": ["Our DFT code, r²SCAN single point with Bader charges (8 atoms, 800 k-points): 65 s on 4 vCPUs (AMD EPYC)."]}}